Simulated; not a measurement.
{"material": "amorphous Nb₀.₈Ta₀.₂O₂.₁₄N₀.₂₄ on Si", "family": "amorphous insulators on silicon, germanium and other cubic channels", "design": {"channel": "Si", "host": "Nb", "guest": "Ta", "share": 0.2, "nitrogen": 0.1}, "what": "one periodic stack of amorphous Nb₀.₈Ta₀.₂O₂.₁₄N₀.₂₄ and Si(001), with two interfaces", "formula": "Nb27Ta7N10O86Si88", "method": "A stack is periodic, with two abrupt interfaces on Si(001), and has no native oxide, interlayer, hydrogen or fixed charge. The insulator has just enough extra anions to take the electrons of the faces' cut bonds. The insulator was melted and quenched between the faces by the learned potential PET-MAD, with every mass set to 25 u, under restraints that keep the channel whole, its back bonds free of anions, the anions apart and the film unpolarised. Then r²SCAN relaxed it for up to about eight steps at one k-point, with the channel's inner planes held, and lined up the two sides by the potentials at their atoms. The insulator's edges are medians over 6 cells of the glass alone, which PET-MAD quenched and r²SCAN relaxed. They are from PBE0 with 1/ε∞ of exact exchange, in one snapshot of PET-MAD's zero-point and 300 K vibrations. The channel's edges are HSE06's at r²SCAN's lattice, with the valence edge raised as spin–orbit coupling raises r²SCAN's. The code is our DFT code, but for the channel's lattice and spin–orbit shift and the glass's ε∞, which are VASP's.", "check_against_measurements": {"summary": "This method failed its check, against internal photoemission from one group on 12 channels and photoemission from seven groups on silicon. Between channels, a change in the insulator's conduction edge over the channel's valence edge was 0.68 eV off (root mean square), where 0.5 was allowed and predicting no change gives 0.70. A change of insulator was 0.69 eV off for electrons, against 0.64, and 0.87 for holes, against 0.92. Without silica, both were about twice as far off as predicting no change. Against internal photoemission, the conduction edges of insulators other than silica lay 0.5 eV too low on silicon, on average, and 0.5 eV too high on germanium. Barriers for holes were 0.7 eV too high on average, and Al₂O₃'s and HfO₂'s on silicon 0.9 to 2.3 eV too high. Nine of the alloy channels weren't compared, SiGe among them. The channel's gap, which the barrier for electrons subtracts, is unchecked, as are the density, the permittivity and the bonds.", "properties": {}}, "caveats": ["The potential feels no long-range field, and it sets where the ions near the interface end up, and so the interface's dipole. Melting eight pairs again in r²SCAN moved their mean barriers by up to 0.7 eV, and the standard errors leave that out.", "A stack has a gap if r²SCAN gives it over 0.3 eV at its one k-point. The others are averaged in, and the mean is unsound if they are the majority.", "By our own rule, a cell is partly crystallised if its cations' strongest Bragg peak is over half a perfect crystal's. Glassy ones have 0.15 to 0.4 of it, and some lie between.", "The hybrid's gaps of these glasses can miss those of real films by about 2 eV either way. Silica's is 9.9 eV against a measured 8.9 (Afanas'ev and Stesmans, 2000)."], "this_stack": {"electron_barrier_ev": null, "hole_barrier_ev": null, "r2scan_gap_at_one_k_point_ev": 0.138}, "mean_of_all_stacks": {"electron_barrier_ev": null, "hole_barrier_ev": null, "percent_with_a_gap": 20.0}, "partly_crystallised": false, "strongest_bragg_peak_of_the_cations": 0.343, "mean_atom_of_the_channel_faces": {"bonds_to_insulator_anions": 2.0, "bonds_to_insulator_cations": 0.0, "bonds_along_the_face": 0.0, "share_with_under_four_bonds": 0.0}, "largest_force_left_ev_angstrom": 0.142, "quench_ps": 14.1, "structure_from_learned_potential": {"lattice_angstrom": [[10.88, 0.0, 0.0], [0.0, 10.88, 0.0], [0.0, 0.0, 32.826]], "sites_fractional": [["Si", 0.9713, 0.9873, 0.4115], ["Si", 0.2633, 0.2672, 0.4117], ["Si", 0.9594, 0.4466, 0.4149], ["Si", 0.2373, 0.7719, 0.4144], ["Si", 0.5556, 0.0354, 0.4202], ["Si", 0.7445, 0.2512, 0.4024], ["Si", 0.4688, 0.4784, 0.4208], ["Si", 0.7669, 0.7756, 0.4128], ["Si", 0.1177, 0.3704, 0.3717], ["Si", 0.3851, 0.1198, 0.3784], ["Si", 0.1186, 0.8847, 0.3706], ["Si", 0.3671, 0.6299, 0.3783], ["Si", 0.6101, 0.3853, 0.3722], ["Si", 0.8731, 0.1235, 0.3667], ["Si", 0.6245, 0.8814, 0.3728], ["Si", 0.8707, 0.6159, 0.3776], ["Si", 0.0013, 0.2483, 0.3289], ["Si", 0.2556, 0.0038, 0.3329], ["Si", 0.9961, 0.745, 0.3332], ["Si", 0.2482, 0.5027, 0.3333], ["Si", 0.4954, 0.2481, 0.3322], ["Si", 0.7469, 0.9963, 0.3289], ["Si", 0.4958, 0.7493, 0.3341], ["Si", 0.7465, 0.5021, 0.3323], ["Si", 0.125, 0.125, 0.29], ["Si", 0.375, 0.375, 0.29], ["Si", 0.125, 0.625, 0.29], ["Si", 0.375, 0.875, 0.29], ["Si", 0.625, 0.125, 0.29], ["Si", 0.875, 0.375, 0.29], ["Si", 0.625, 0.625, 0.29], ["Si", 0.875, 0.875, 0.29], ["Si", 0.0, 0.0, 0.2486], ["Si", 0.25, 0.25, 0.2486], ["Si", 0.0, 0.5, 0.2486], ["Si", 0.25, 0.75, 0.2486], ["Si", 0.5, 0.0, 0.2486], ["Si", 0.75, 0.25, 0.2486], ["Si", 0.5, 0.5, 0.2486], ["Si", 0.75, 0.75, 0.2486], ["Si", 0.125, 0.375, 0.2071], ["Si", 0.375, 0.125, 0.2071], ["Si", 0.125, 0.875, 0.2071], ["Si", 0.375, 0.625, 0.2071], ["Si", 0.625, 0.375, 0.2071], ["Si", 0.875, 0.125, 0.2071], ["Si", 0.625, 0.875, 0.2071], ["Si", 0.875, 0.625, 0.2071], ["Si", 0.0, 0.25, 0.1657], ["Si", 0.25, 0.0, 0.1657], ["Si", 0.0, 0.75, 0.1657], ["Si", 0.25, 0.5, 0.1657], ["Si", 0.5, 0.25, 0.1657], ["Si", 0.75, 0.0, 0.1657], ["Si", 0.5, 0.75, 0.1657], ["Si", 0.75, 0.5, 0.1657], ["Si", 0.125, 0.125, 0.1243], ["Si", 0.375, 0.375, 0.1243], ["Si", 0.125, 0.625, 0.1243], ["Si", 0.375, 0.875, 0.1243], ["Si", 0.625, 0.125, 0.1243], ["Si", 0.875, 0.375, 0.1243], ["Si", 0.625, 0.625, 0.1243], ["Si", 0.875, 0.875, 0.1243], ["Si", 0.9921, 0.0041, 0.0817], ["Si", 0.2499, 0.2517, 0.0847], ["Si", 0.0, 0.5002, 0.0813], ["Si", 0.2461, 0.7514, 0.0811], ["Si", 0.5026, 0.9961, 0.0829], ["Si", 0.7545, 0.2446, 0.0816], ["Si", 0.497, 0.5026, 0.0831], ["Si", 0.7535, 0.7448, 0.0833], ["Si", 0.1213, 0.3662, 0.0418], ["Si", 0.3791, 0.1297, 0.045], ["Si", 0.1179, 0.8809, 0.0409], ["Si", 0.3655, 0.619, 0.0399], ["Si", 0.6337, 0.3812, 0.0448], ["Si", 0.8623, 0.1141, 0.0347], ["Si", 0.6175, 0.8565, 0.0433], ["Si", 0.8772, 0.6262, 0.0388], ["Si", 0.0225, 0.2211, 0.9984], ["Si", 0.2354, 0.0266, 0.0048], ["Si", 0.9726, 0.7809, 0.9975], ["Si", 0.2655, 0.4659, 0.9993], ["Si", 0.4898, 0.2767, 0.0066], ["Si", 0.7386, 0.9561, 0.9954], ["Si", 0.5177, 0.7084, 0.9987], ["Si", 0.7274, 0.5206, 0.9993], ["O", 0.5076, 0.5014, 0.4682], ["O", 0.2958, 0.7416, 0.8208], ["O", 0.7115, 0.7688, 0.4589], ["O", 0.0353, 0.9864, 0.8339], ["Nb", 0.759, 0.1266, 0.8574], ["O", 0.1028, 0.0956, 0.529], ["O", 0.7845, 0.1993, 0.6534], ["O", 0.942, 0.3944, 0.6333], ["N", 0.5217, 0.1824, 0.6652], ["N", 0.8192, 0.6045, 0.7579], ["N", 0.6229, 0.9733, 0.9596], ["O", 0.5941, 0.626, 0.723], ["Nb", 0.1896, 0.4095, 0.8983], ["O", 0.6769, 0.4744, 0.7993], ["Nb", 0.1509, 0.7594, 0.6636], ["N", 0.9969, 0.5808, 0.8096], ["Nb", 0.2379, 0.2014, 0.5107], ["O", 0.3739, 0.3293, 0.5248], ["O", 0.431, 0.2325, 0.8124], ["Nb", 0.824, 0.5758, 0.823], ["O", 0.704, 0.9954, 0.6205], ["Nb", 0.4363, 0.4827, 0.5236], ["O", 0.4349, 0.4996, 0.8158], ["O", 0.9628, 0.8307, 0.7724], ["Nb", 0.0638, 0.9347, 0.7347], ["O", 0.2046, 0.9859, 0.7566], ["O", 0.9902, 0.7642, 0.8709], ["O", 0.5999, 0.4906, 0.5468], ["O", 0.9847, 0.0404, 0.4578], ["O", 0.7946, 0.0134, 0.8058], ["O", 0.2309, 0.8178, 0.5226], ["O", 0.5702, 0.3556, 0.8721], ["O", 0.4949, 0.777, 0.5088], ["O", 0.6132, 0.9115, 0.6891], ["O", 0.7197, 0.7375, 0.543], ["O", 0.3885, 0.1675, 0.7349], ["O", 0.813, 0.4825, 0.8713], ["Nb", 0.1134, 0.7166, 0.9036], ["O", 0.1214, 0.7492, 0.7232], ["O", 0.2152, 0.483, 0.9532], ["O", 0.8148, 0.588, 0.6047], ["Ta", 0.6592, 0.0813, 0.6727], ["O", 0.978, 0.2924, 0.9576], ["O", 0.8556, 0.4028, 0.5606], ["Nb", 0.1664, 0.6733, 0.5024], ["N", 0.6211, 0.612, 0.9825], ["O", 0.6911, 0.2249, 0.8092], ["O", 0.8261, 0.9746, 0.8794], ["O", 0.1327, 0.123, 0.9856], ["Ta", 0.6989, 0.4842, 0.7362], ["O", 0.5459, 0.9705, 0.4651], ["O", 0.8467, 0.3469, 0.4226], ["O", 0.7585, 0.4736, 0.6826], ["O", 0.8237, 0.2417, 0.8939], ["O", 0.4707, 0.8765, 0.8801], ["O", 0.2557, 0.0532, 0.8435], ["Nb", 0.8895, 0.8878, 0.8341], ["Nb", 0.4426, 0.3038, 0.6957], ["Nb", 0.3737, 0.9051, 0.4939], ["Nb", 0.6414, 0.7408, 0.6818], ["Nb", 0.8961, 0.5501, 0.6544], ["Nb", 0.0927, 0.1541, 0.8368], ["O", 0.1177, 0.3467, 0.5326], ["O", 0.8611, 0.8723, 0.9814], ["O", 0.2888, 0.7579, 0.6295], ["Nb", 0.9389, 0.0961, 0.511], ["O", 0.88, 0.8713, 0.4175], ["O", 0.2092, 0.4134, 0.8395], ["O", 0.7096, 0.1077, 0.7281], ["Nb", 0.4716, 0.9297, 0.9388], ["O", 0.3836, 0.5532, 0.5773], ["O", 0.908, 0.1426, 0.5765], ["N", 0.791, 0.9909, 0.5218], ["O", 0.4511, 0.7672, 0.9581], ["O", 0.3471, 0.3324, 0.905], ["Nb", 0.2805, 0.561, 0.8201], ["Nb", 0.6524, 0.8524, 0.5062], ["Nb", 0.1841, 0.4817, 0.713], ["O", 0.2282, 0.5935, 0.8808], ["O", 0.7834, 0.7409, 0.8319], ["Nb", 0.9856, 0.6455, 0.7567], ["O", 0.5626, 0.973, 0.5471], ["O", 0.9047, 0.2566, 0.4987], ["O", 0.5493, 0.2433, 0.9612], ["O", 0.6832, 0.2298, 0.5774], ["O", 0.6574, 0.1488, 0.4273], ["O", 0.3786, 0.3689, 0.994], ["Ta", 0.7527, 0.5659, 0.5506], ["O", 0.5489, 0.3712, 0.7374], ["O", 0.0471, 0.5922, 0.5318], ["O", 0.8302, 0.5413, 0.5017], ["O", 0.1052, 0.2533, 0.885], ["O", 0.2963, 0.5685, 0.5], ["N", 0.0174, 0.5198, 0.7079], ["O", 0.0932, 0.924, 0.6757], ["O", 0.3284, 0.9648, 0.973], ["O", 0.8131, 0.331, 0.7474], ["O", 0.4397, 0.4455, 0.6588], ["Ta", 0.9768, 0.4219, 0.5146], ["O", 0.2559, 0.3326, 0.6989], ["Nb", 0.8233, 0.1725, 0.7652], ["O", 0.1373, 0.702, 0.4462], ["N", 0.5453, 0.685, 0.6378], ["Nb", 0.5546, 0.3535, 0.8179], ["O", 0.2233, 0.5417, 0.7653], ["O", 0.8073, 0.7116, 0.6752], ["O", 0.2554, 0.5937, 0.6764], ["O", 0.3969, 0.0873, 0.9128], ["O", 0.0501, 0.7306, 0.9572], ["Nb", 0.8871, 0.3908, 0.9178], ["Nb", 0.4847, 0.2268, 0.909], ["O", 0.7901, 0.4533, 0.9585], ["Ta", 0.8411, 0.2717, 0.6044], ["O", 0.0263, 0.4918, 0.9065], ["Nb", 0.3328, 0.1103, 0.7834], ["O", 0.0305, 0.6735, 0.6384], ["O", 0.2193, 0.8433, 0.8932], ["O", 0.4167, 0.9617, 0.7988], ["O", 0.2017, 0.2239, 0.4551], ["N", 0.3449, 0.0751, 0.5099], ["O", 0.3619, 0.3734, 0.4243], ["O", 0.9315, 0.2005, 0.8193], ["N", 0.32, 0.8725, 0.4426], ["O", 0.1771, 0.2065, 0.791], ["Nb", 0.6941, 0.0575, 0.5679], ["O", 0.0244, 0.4606, 0.4592], ["Ta", 0.3365, 0.8935, 0.8464], ["Ta", 0.398, 0.6024, 0.6319], ["O", 0.6048, 0.1193, 0.8781], ["O", 0.9592, 0.075, 0.7411]]}, "structure_after_r2scan": {"lattice_angstrom": [[10.88, 0.0, 0.0], [0.0, 10.88, 0.0], [0.0, 0.0, 32.826]], "sites_fractional": [["Si", 0.975, 0.9892, 0.4106], ["Si", 0.2668, 0.2717, 0.4117], ["Si", 0.9613, 0.4474, 0.4143], ["Si", 0.2417, 0.7713, 0.4138], ["Si", 0.5606, 0.0397, 0.4196], ["Si", 0.7471, 0.2536, 0.4029], ["Si", 0.4731, 0.4799, 0.4188], ["Si", 0.7723, 0.7793, 0.4127], ["Si", 0.1193, 0.3713, 0.3716], ["Si", 0.3874, 0.1221, 0.3794], ["Si", 0.1221, 0.8856, 0.3706], ["Si", 0.3706, 0.6313, 0.378], ["Si", 0.6132, 0.3858, 0.3717], ["Si", 0.8746, 0.1255, 0.3671], ["Si", 0.6283, 0.8837, 0.3733], ["Si", 0.873, 0.6176, 0.3781], ["Si", 0.0026, 0.2491, 0.3288], ["Si", 0.2581, 0.0058, 0.3328], ["Si", 0.9975, 0.7465, 0.333], ["Si", 0.2499, 0.5035, 0.333], ["Si", 0.4967, 0.2489, 0.3321], ["Si", 0.7493, 0.9981, 0.3288], ["Si", 0.4987, 0.7516, 0.3338], ["Si", 0.7489, 0.5037, 0.3321], ["Si", 0.125, 0.125, 0.29], ["Si", 0.375, 0.375, 0.29], ["Si", 0.125, 0.625, 0.29], ["Si", 0.375, 0.875, 0.29], ["Si", 0.625, 0.125, 0.29], ["Si", 0.875, 0.375, 0.29], ["Si", 0.625, 0.625, 0.29], ["Si", 0.875, 0.875, 0.29], ["Si", 0.0, 0.0, 0.2486], ["Si", 0.25, 0.25, 0.2486], ["Si", 0.0, 0.5, 0.2486], ["Si", 0.25, 0.75, 0.2486], ["Si", 0.5, 0.0, 0.2486], ["Si", 0.75, 0.25, 0.2486], ["Si", 0.5, 0.5, 0.2486], ["Si", 0.75, 0.75, 0.2486], ["Si", 0.125, 0.375, 0.2071], ["Si", 0.375, 0.125, 0.2071], ["Si", 0.125, 0.875, 0.2071], ["Si", 0.375, 0.625, 0.2071], ["Si", 0.625, 0.375, 0.2071], ["Si", 0.875, 0.125, 0.2071], ["Si", 0.625, 0.875, 0.2071], ["Si", 0.875, 0.625, 0.2071], ["Si", 0.0, 0.25, 0.1657], ["Si", 0.25, 0.0, 0.1657], ["Si", 0.0, 0.75, 0.1657], ["Si", 0.25, 0.5, 0.1657], ["Si", 0.5, 0.25, 0.1657], ["Si", 0.75, 0.0, 0.1657], ["Si", 0.5, 0.75, 0.1657], ["Si", 0.75, 0.5, 0.1657], ["Si", 0.125, 0.125, 0.1243], ["Si", 0.375, 0.375, 0.1243], ["Si", 0.125, 0.625, 0.1243], ["Si", 0.375, 0.875, 0.1243], ["Si", 0.625, 0.125, 0.1243], ["Si", 0.875, 0.375, 0.1243], ["Si", 0.625, 0.625, 0.1243], ["Si", 0.875, 0.875, 0.1243], ["Si", 0.9949, 0.0034, 0.0816], ["Si", 0.249, 0.2535, 0.0849], ["Si", 0.0005, 0.5007, 0.0814], ["Si", 0.2477, 0.7507, 0.0817], ["Si", 0.5039, 0.9953, 0.0836], ["Si", 0.7541, 0.2453, 0.0814], ["Si", 0.5003, 0.4988, 0.0825], ["Si", 0.7552, 0.7437, 0.0832], ["Si", 0.1227, 0.3702, 0.0411], ["Si", 0.3798, 0.1302, 0.0466], ["Si", 0.1246, 0.8821, 0.0407], ["Si", 0.3702, 0.6214, 0.0408], ["Si", 0.6354, 0.3771, 0.0417], ["Si", 0.8649, 0.1166, 0.035], ["Si", 0.6206, 0.8586, 0.0437], ["Si", 0.8802, 0.625, 0.0375], ["Si", 0.0257, 0.2222, 0.9994], ["Si", 0.2405, 0.0316, 0.0051], ["Si", 0.9765, 0.7854, 0.9991], ["Si", 0.2706, 0.4715, 0.0008], ["Si", 0.484, 0.2728, 0.006], ["Si", 0.7445, 0.9601, 0.9973], ["Si", 0.5237, 0.7102, 0.0009], ["Si", 0.7313, 0.52, 0.9978], ["O", 0.5182, 0.5044, 0.4664], ["O", 0.3098, 0.7752, 0.8263], ["O", 0.715, 0.7709, 0.4593], ["O", 0.0286, 0.0132, 0.836], ["Nb", 0.757, 0.1332, 0.8554], ["O", 0.1108, 0.1075, 0.5307], ["O", 0.7944, 0.2126, 0.6544], ["O", 0.9534, 0.406, 0.6338], ["N", 0.5288, 0.1919, 0.664], ["N", 0.8381, 0.6123, 0.7574], ["N", 0.6312, 0.9772, 0.9603], ["O", 0.6127, 0.6449, 0.7227], ["Nb", 0.1925, 0.4384, 0.8991], ["O", 0.6847, 0.4903, 0.7976], ["Nb", 0.1696, 0.778, 0.6622], ["N", 0.0145, 0.6019, 0.8099], ["Nb", 0.248, 0.2109, 0.5106], ["O", 0.3855, 0.3379, 0.5241], ["O", 0.4318, 0.2665, 0.8118], ["Nb", 0.8401, 0.5842, 0.8216], ["O", 0.7155, 0.0072, 0.6199], ["Nb", 0.4502, 0.4905, 0.5212], ["O", 0.4543, 0.5319, 0.8198], ["O", 0.9761, 0.8487, 0.7718], ["Nb", 0.0747, 0.9532, 0.733], ["O", 0.2118, 0.0094, 0.7565], ["O", 0.0032, 0.7912, 0.8701], ["O", 0.6129, 0.501, 0.5455], ["O", 0.9986, 0.0473, 0.4564], ["O", 0.7983, 0.0282, 0.8035], ["O", 0.2393, 0.8239, 0.5238], ["O", 0.5671, 0.3639, 0.8754], ["O", 0.5042, 0.7852, 0.5112], ["O", 0.6255, 0.9224, 0.6879], ["O", 0.7288, 0.7478, 0.5435], ["O", 0.3959, 0.1883, 0.7354], ["O", 0.8336, 0.4757, 0.8664], ["Nb", 0.1247, 0.7506, 0.9048], ["O", 0.134, 0.7683, 0.7218], ["O", 0.2276, 0.4989, 0.9535], ["O", 0.8353, 0.6027, 0.6043], ["Ta", 0.6693, 0.0943, 0.6715], ["O", 0.9812, 0.2919, 0.9573], ["O", 0.8648, 0.4119, 0.5607], ["Nb", 0.1769, 0.6804, 0.5019], ["N", 0.6253, 0.6146, 0.9826], ["O", 0.6918, 0.2436, 0.8085], ["O", 0.8141, 0.9762, 0.8768], ["O", 0.1352, 0.1248, 0.9857], ["Ta", 0.7085, 0.4984, 0.735], ["O", 0.5522, 0.974, 0.465], ["O", 0.8485, 0.3489, 0.4241], ["O", 0.7737, 0.4921, 0.6819], ["O", 0.8286, 0.2396, 0.8925], ["O", 0.4862, 0.8746, 0.8818], ["O", 0.2478, 0.0819, 0.8413], ["Nb", 0.8955, 0.9021, 0.833], ["Nb", 0.4532, 0.3179, 0.6937], ["Nb", 0.3808, 0.9092, 0.4937], ["Nb", 0.6591, 0.7549, 0.6798], ["Nb", 0.9137, 0.5626, 0.6533], ["Nb", 0.0939, 0.1813, 0.8351], ["O", 0.1271, 0.3563, 0.5336], ["O", 0.8644, 0.8744, 0.9826], ["O", 0.3066, 0.7723, 0.6281], ["Nb", 0.9527, 0.1006, 0.5091], ["O", 0.8848, 0.8747, 0.421], ["O", 0.231, 0.4456, 0.8411], ["O", 0.7126, 0.1197, 0.7276], ["Nb", 0.4808, 0.9312, 0.9405], ["O", 0.3987, 0.5633, 0.5762], ["O", 0.9146, 0.1502, 0.5782], ["N", 0.8041, 0.9967, 0.5216], ["O", 0.4539, 0.7738, 0.9611], ["O", 0.3322, 0.3255, 0.9056], ["Nb", 0.3002, 0.594, 0.8222], ["Nb", 0.6604, 0.8598, 0.5054], ["Nb", 0.2057, 0.5051, 0.715], ["O", 0.2312, 0.6219, 0.8833], ["O", 0.7971, 0.7462, 0.8322], ["Nb", 0.0016, 0.6622, 0.7569], ["O", 0.5742, 0.9871, 0.5466], ["O", 0.9148, 0.2618, 0.4997], ["O", 0.5261, 0.2269, 0.9588], ["O", 0.6917, 0.2404, 0.5789], ["O", 0.6611, 0.1528, 0.4288], ["O", 0.3786, 0.3707, 0.9934], ["Ta", 0.7651, 0.5775, 0.5503], ["O", 0.5601, 0.3885, 0.7341], ["O", 0.0603, 0.5969, 0.5315], ["O", 0.8429, 0.5543, 0.502], ["O", 0.0932, 0.2878, 0.8808], ["O", 0.3103, 0.5782, 0.4997], ["N", 0.0392, 0.536, 0.708], ["O", 0.1097, 0.9419, 0.6748], ["O", 0.3379, 0.9875, 0.9708], ["O", 0.8201, 0.3447, 0.7457], ["O", 0.452, 0.4575, 0.6569], ["Ta", 0.9874, 0.4281, 0.514], ["O", 0.27, 0.3553, 0.6989], ["Nb", 0.83, 0.1861, 0.7635], ["O", 0.143, 0.7013, 0.446], ["N", 0.5639, 0.6932, 0.6361], ["Nb", 0.5651, 0.3727, 0.8208], ["O", 0.2453, 0.5723, 0.7672], ["O", 0.8254, 0.7282, 0.6746], ["O", 0.276, 0.6142, 0.6767], ["O", 0.395, 0.0748, 0.9011], ["O", 0.0565, 0.7467, 0.9573], ["Nb", 0.8961, 0.3888, 0.9172], ["Nb", 0.4704, 0.225, 0.9058], ["O", 0.7925, 0.4542, 0.9553], ["Ta", 0.8493, 0.2818, 0.6039], ["O", 0.0299, 0.502, 0.91], ["Nb", 0.3342, 0.1382, 0.7841], ["O", 0.0512, 0.6863, 0.6385], ["O", 0.2281, 0.8801, 0.897], ["O", 0.4276, 0.0006, 0.8042], ["O", 0.2046, 0.2341, 0.4559], ["N", 0.3497, 0.0816, 0.5061], ["O", 0.3655, 0.377, 0.4253], ["O", 0.9326, 0.2197, 0.8147], ["N", 0.325, 0.8671, 0.444], ["O", 0.1798, 0.2376, 0.7894], ["Nb", 0.7066, 0.0679, 0.5669], ["O", 0.0292, 0.4613, 0.4587], ["Ta", 0.3524, 0.9282, 0.8522], ["Ta", 0.4132, 0.615, 0.6299], ["O", 0.6023, 0.1297, 0.8742], ["O", 0.9656, 0.0896, 0.7389]]}, "definitions": "The barrier for holes is the channel's valence edge less the insulator's, and that for electrons is the insulator's conduction edge less the channel's. By our own rule, the glass's valence edge passes over one filled level for every 20 anions, which in oxides usually puts it 0.2 to 0.7 eV under the highest, and with nitrogen can put it further. Its conduction edge passes over up to as many empty levels that are spread over fewer than ten atoms.", "notes_on_the_results": {"why_null": "Most of this design's stacks have no gap, so charge can cross their interfaces and pin the line-up. The mean barriers are left null, as are those of each stack with no gap."}, "run_times": ["r²SCAN and HSE06 on the channel's crystal in our DFT code (8 atoms): 26 s on 16 vCPUs (Intel Xeon).", "melt, quench and vibrations of the glass with PET-MAD, 6 runs (101 atoms): 965 to 2,262 s each on 4 vCPUs (AMD EPYC, Intel Xeon).", "r²SCAN relaxation of the glass in our DFT code, 6 runs (101 atoms): 347 to 803 s each on 16 vCPUs (AMD EPYC, Intel Xeon).", "levels of the glass in our DFT code, once with HSE06 and twice with dielectric-dependent PBE0, 6 runs (101 atoms): 312 to 714 s each on 16 vCPUs (AMD EPYC, Intel Xeon).", "melt and quench of the insulator on the channel with PET-MAD, 10 runs (218 atoms): 472 to 1,158 s each on 16 vCPUs (AMD EPYC, Intel Xeon).", "r²SCAN relaxation of the stack in our DFT code, 10 runs (218 atoms): 178 to 556 s each on 16 vCPUs (AMD EPYC, Intel Xeon)."]}